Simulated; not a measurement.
{"material": "amorphous SiO₂/largely crystalline HfO₂ with an oxide layer of 75% Ce and 25% Ac", "family": "dipole layers between amorphous silica and largely crystalline hafnia", "design": {"dopant": "Ac", "codopant": "Ce", "share": 75}, "added_cations_1e14_per_cm2": {"Ac": 1.81, "Ce": 5.44}, "method": "Learned potentials made this structure. NEP89 quenched the two films, and PET-MAD relaxed them, and then, with every mass set to 25 u, melted the middle of the stack at 5000 K, held it at 3200 K for 4.5 ps, cooled it to 1400 K in 9 ps and then to 100 K, and relaxed it. r²SCAN at 500 eV (PAW, Γ point, dipole correction) then relaxed it for up to 12 steps, towards 0.12 eV/Å. Atoms tagged 0 stayed where the potentials put them, and those tagged 2 moved as one body. The undoped stacks' and crystalline oxides' values were calculated beforehand in the DFT code, with the same PAW files. A threshold shift is the vacuum step of a blank, which is the same stack with a layer of HfO₂, less this stack's.", "check_against_measurements": "This method missed its check: for six elements, differences between mean shifts were 0.32 V off, where 0.25 was allowed and predicting no change gives 0.44. That supports a large change's direction, and not its size. The other quantities are unchecked. No measured shift was compared for Ac. No measured shift was compared for Ce.", "limits": "There is no silicon channel, gate metal or fixed charge, and the layer was put at the interface by hand. The potentials have no explicit long-range electrostatics. PET-MAD's energies favour large dipoles more than r²SCAN's do, so it probably exaggerates differences between layers. The slab's free faces can set its gap. The melt's height is fixed by an assumed volume for each oxide, which the added thickness mostly repeats.", "note": "This is one small glass. Its step scatters from glass to glass by 0.6 to 1.2 V, depending on the layer, so only the mean of many is a prediction. A state's shares are as the DFT code divides it among the atoms, and another division would give other shares.", "zero_of_the_shifts": "The blank only adds HfO₂ to HfO₂, which should shift nothing, yet its vacuum step lies 0.26 ± 0.05 V from that of the stack with no layer, for an unknown cause. So the zero of these shifts is unsure by about that much, and those from the blank were mostly more negative than the measured ones.", "threshold_shift_of_all_cells_V": {"mean": -0.595, "standard_error": 0.069, "cells": 121, "mean_from_the_stack_with_no_layer": -0.328}, "r2SCAN": {"vacuum_step_hafnia_less_silica_eV": -0.872, "slab_gap_eV": 1.455, "highest_filled_state_shares": {"Si": 0.0, "O": 0.95, "Hf": 0.05, "Ce": 0.0, "Ac": 0.0}, "lowest_empty_state_shares": {"Si": 0.0, "O": 0.04, "Hf": 0.0, "Ce": 0.96, "Ac": 0.0}, "threshold_shift_V": -0.728, "largest_force_left_eV_per_angstrom": 0.064, "dopants": {"Ac": {"effective_coordination_number": 5.58, "oxygen_bond_angstrom": 2.523, "share_of_its_oxygens_on_Si": 0.54, "share_of_its_oxygens_on_Hf": 0.46}, "Ce": {"effective_coordination_number": 5.25, "oxygen_bond_angstrom": 2.256, "share_of_its_oxygens_on_Si": 0.32, "share_of_its_oxygens_on_Hf": 0.68}}, "Si_O_Si_bridges": 43, "oxygens_on_one_Si": 10, "O_O_bonds": 0}, "structure_from_the_learned_potentials": {"cell_angstrom": [10.5, 10.5, 30.0], "elements": "Si Si Si Si O Si O O O O O O O O Si O Si O O O O Si Si O Si O Si Si O Si O Si O O Si O O Si Si O Si O O O Si O Si O O O O O O O O Si O O O Si O O O O O O Si O O O Si O O O O Hf Hf Hf O O Hf O Hf O Hf O O Hf O O Hf Hf O O Hf Hf O O Hf Hf O O O O Hf O O Hf O Hf O O Hf O O O O O O O Hf O O O O Hf Hf O O O O O Hf Hf O O O O O O O O Hf Hf O O O O O O Ce O O O Ce Ce O Ce O Ce Ce Ac O O Ac O O", "tags": "10110101010010101001100110010000001010010001110011011111001011010101111012222222211112211112212111111122111221212121221211121121221112221212222211111111111111111111111", "positions_angstrom": [[5.122, 0.152, 12.097], [0.029, 0.477, 6.435], [3.328, 2.402, 11.923], [1.388, 1.117, 10.106], [0.359, 4.674, 5.796], [10.138, 3.609, 10.946], [9.82, 3.483, 7.818], [6.557, 10.421, 12.771], [0.684, 6.24, 8.006], [7.729, 7.025, 11.162], [0.181, 1.954, 5.784], [3.672, 9.9, 8.087], [10.243, 7.397, 10.255], [10.15, 7.222, 5.807], [4.844, 3.735, 9.742], [7.643, 7.976, 5.885], [10.343, 6.066, 9.366], [6.54, 6.491, 7.683], [8.519, 3.264, 5.515], [5.04, 10.296, 10.484], [1.705, 8.144, 12.757], [5.299, 6.483, 8.695], [2.772, 0.63, 7.486], [2.749, 3.149, 13.215], [8.902, 8.066, 10.957], [7.267, 3.893, 7.737], [9.726, 9.904, 8.956], [5.068, 7.187, 13.77], [4.418, 3.445, 8.186], [9.18, 8.419, 6.312], [9.658, 9.838, 5.636], [4.358, 3.107, 6.616], [4.987, 6.878, 5.604], [2.139, 1.494, 8.714], [9.754, 4.702, 13.957], [1.559, 10.446, 6.644], [0.003, 8.58, 14.709], [0.732, 6.16, 6.376], [6.57, 6.749, 6.095], [5.212, 8.01, 9.234], [3.713, 6.039, 6.267], [9.44, 8.628, 7.931], [3.912, 6.239, 7.871], [6.131, 3.174, 10.45], [4.234, 9.26, 9.519], [6.472, 7.987, 13.915], [8.556, 4.02, 8.692], [9.779, 0.637, 7.88], [4.721, 1.694, 12.359], [8.169, 4.897, 14.289], [2.232, 6.563, 5.874], [0.356, 2.234, 10.638], [5.259, 5.386, 9.865], [1.562, 1.326, 15.086], [8.679, 3.409, 10.187], [0.213, 7.754, 13.345], [7.074, 5.351, 5.444], [8.817, 5.601, 9.015], [9.672, 3.936, 12.456], [9.993, 3.36, 6.207], [0.443, 4.862, 10.302], [2.457, 1.126, 11.316], [3.708, 4.437, 5.919], [0.587, 10.223, 9.829], [3.584, 1.677, 6.527], [10.472, 6.159, 13.574], [7.146, 3.866, 6.113], [3.54, 3.453, 10.682], [3.0, 8.699, 10.459], [8.661, 9.486, 10.136], [3.154, 8.439, 12.056], [5.812, 2.971, 5.882], [0.834, 5.928, 20.481], [0.771, 6.611, 24.503], [7.774, 6.611, 24.496], [4.274, 10.492, 23.025], [6.023, 2.657, 24.126], [7.773, 10.494, 23.027], [6.023, 4.127, 22.733], [9.526, 6.656, 22.54], [9.522, 2.656, 24.132], [5.774, 0.221, 18.545], [0.896, 10.197, 18.934], [4.519, 0.069, 20.938], [10.364, 8.052, 16.741], [6.025, 6.655, 22.54], [9.524, 4.128, 22.742], [5.77, 1.439, 16.666], [9.5, 4.041, 18.978], [6.528, 10.157, 16.02], [6.538, 8.493, 17.264], [7.774, 5.242, 23.023], [7.769, 3.804, 24.553], [7.647, 5.496, 20.787], [0.774, 5.244, 23.028], [7.514, 3.939, 19.085], [2.179, 8.675, 19.587], [1.725, 3.411, 17.413], [0.827, 4.911, 18.589], [3.192, 2.616, 19.032], [7.731, 10.303, 20.935], [7.762, 2.493, 20.383], [2.52, 1.408, 22.543], [2.522, 9.38, 22.742], [6.196, 1.125, 20.419], [5.834, 6.775, 16.522], [2.747, 0.679, 18.829], [0.771, 10.494, 23.029], [6.025, 1.404, 22.543], [2.663, 6.8, 20.389], [2.52, 6.659, 22.545], [0.5, 0.181, 20.855], [4.273, 5.243, 23.024], [4.388, 8.634, 17.501], [4.275, 6.609, 24.498], [10.026, 8.739, 18.648], [9.522, 9.379, 22.737], [4.274, 3.802, 24.551], [6.921, 7.868, 19.15], [6.024, 9.377, 22.736], [4.039, 9.572, 19.289], [10.393, 6.215, 17.444], [4.968, 2.667, 19.908], [0.773, 1.362, 24.503], [5.583, 2.862, 15.142], [5.863, 6.353, 20.258], [2.523, 2.656, 24.129], [1.483, 3.279, 20.003], [7.772, 9.053, 24.553], [0.77, 9.054, 24.554], [2.725, 5.985, 18.499], [4.482, 7.876, 20.282], [3.638, 6.814, 16.737], [2.522, 7.907, 24.13], [4.274, 9.051, 24.552], [0.774, 3.804, 24.556], [5.504, 5.608, 13.79], [7.774, 1.362, 24.502], [4.158, 5.43, 20.905], [4.272, 1.36, 24.497], [2.523, 4.129, 22.739], [9.523, 1.408, 22.546], [6.024, 7.905, 24.126], [9.522, 7.906, 24.126], [10.211, 1.333, 18.543], [3.853, 9.752, 12.793], [4.228, 2.582, 17.343], [8.341, 8.275, 16.358], [1.93, 7.779, 16.386], [7.155, 2.888, 17.362], [2.559, 9.787, 15.328], [3.924, 4.98, 15.939], [6.032, 5.199, 18.656], [4.27, 7.287, 12.316], [3.066, 3.016, 15.382], [6.266, 4.728, 15.786], [4.026, 0.654, 15.679], [10.322, 1.828, 16.227], [8.957, 0.808, 15.1], [10.085, 2.271, 20.48], [7.875, 9.576, 14.287], [8.899, 8.06, 20.515], [3.959, 7.71, 14.843], [0.83, 10.069, 16.848], [6.96, 4.922, 11.935], [9.507, 8.461, 12.453], [0.006, 3.79, 15.032]]}, "structure_after_r2SCAN": {"cell_angstrom": [10.5, 10.5, 30.0], "elements": "Si Si Si Si O Si O O O O O O O O Si O Si O O O O Si Si O Si O Si Si O Si O Si O O Si O O Si Si O Si O O O Si O Si O O O O O O O O Si O O O Si O O O O O O Si O O O Si O O O O Hf Hf Hf O O Hf O Hf O Hf O O Hf O O Hf Hf O O Hf Hf O O Hf Hf O O O O Hf O O Hf O Hf O O Hf O O O O O O O Hf O O O O Hf Hf O O O O O Hf Hf O O O O O O O O Hf Hf O O O O O O Ce O O O Ce Ce O Ce O Ce Ce Ac O O Ac O O", "tags": "10110101010010101001100110010000001010010001110011011111001011010101111012222222211112211112212111111122111221212121221211121121221112221212222211111111111111111111111", "positions_angstrom": [[5.081, 0.125, 12.068], [0.029, 0.477, 6.435], [3.291, 2.385, 11.886], [1.378, 1.097, 10.091], [0.359, 4.674, 5.796], [10.146, 3.591, 10.924], [9.82, 3.483, 7.818], [6.526, 10.398, 12.716], [0.684, 6.24, 8.006], [7.689, 7.06, 11.098], [0.181, 1.954, 5.784], [3.672, 9.9, 8.087], [10.239, 7.392, 10.24], [10.15, 7.222, 5.807], [4.842, 3.722, 9.731], [7.643, 7.976, 5.885], [10.345, 6.057, 9.359], [6.54, 6.491, 7.683], [8.519, 3.264, 5.515], [5.009, 10.308, 10.454], [1.712, 8.039, 12.664], [5.299, 6.483, 8.695], [2.772, 0.63, 7.486], [2.674, 3.155, 13.142], [8.888, 8.063, 10.918], [7.267, 3.893, 7.737], [9.726, 9.904, 8.956], [5.047, 7.09, 13.691], [4.418, 3.445, 8.186], [9.18, 8.419, 6.312], [9.658, 9.838, 5.636], [4.358, 3.107, 6.616], [4.987, 6.878, 5.604], [2.139, 1.494, 8.714], [9.754, 4.653, 13.94], [1.559, 10.446, 6.644], [0.105, 8.585, 14.622], [0.732, 6.16, 6.376], [6.57, 6.749, 6.095], [5.23, 8.015, 9.222], [3.713, 6.039, 6.267], [9.44, 8.628, 7.931], [3.912, 6.239, 7.871], [6.121, 3.122, 10.418], [4.234, 9.247, 9.495], [6.413, 7.946, 13.853], [8.556, 4.02, 8.692], [9.779, 0.637, 7.88], [4.654, 1.654, 12.378], [8.175, 4.815, 14.29], [2.232, 6.563, 5.874], [0.34, 2.209, 10.612], [5.268, 5.366, 9.849], [1.556, 1.234, 14.96], [8.68, 3.395, 10.177], [0.229, 7.707, 13.283], [7.074, 5.351, 5.444], [8.817, 5.601, 9.015], [9.684, 3.924, 12.43], [9.993, 3.36, 6.207], [0.446, 4.846, 10.282], [2.432, 1.093, 11.305], [3.708, 4.437, 5.919], [0.598, 10.195, 9.813], [3.584, 1.677, 6.527], [10.456, 6.13, 13.588], [7.146, 3.866, 6.113], [3.527, 3.424, 10.651], [2.993, 8.663, 10.401], [8.664, 9.506, 10.137], [3.162, 8.361, 11.982], [5.812, 2.971, 5.882], [0.788, 5.81, 20.306], [0.726, 6.488, 24.362], [7.729, 6.488, 24.355], [4.228, 10.369, 22.884], [5.978, 2.533, 23.985], [7.728, 10.371, 22.886], [5.978, 4.004, 22.592], [9.48, 6.532, 22.399], [9.477, 2.533, 23.992], [5.732, 0.137, 18.424], [0.889, 10.074, 18.8], [4.486, -0.062, 20.803], [10.356, 7.916, 16.62], [5.979, 6.532, 22.399], [9.479, 4.004, 22.601], [5.739, 1.324, 16.582], [9.449, 3.924, 18.795], [6.541, 10.068, 15.925], [6.542, 8.368, 17.119], [7.729, 5.119, 22.882], [7.724, 3.681, 24.412], [7.594, 5.349, 20.639], [0.728, 5.121, 22.888], [7.474, 3.838, 18.978], [2.16, 8.56, 19.457], [1.676, 3.258, 17.274], [0.789, 4.786, 18.437], [3.162, 2.504, 18.924], [7.69, 10.209, 20.796], [7.729, 2.379, 20.25], [2.475, 1.284, 22.402], [2.477, 9.257, 22.601], [6.152, 1.012, 20.299], [5.832, 6.665, 16.374], [2.72, 0.568, 18.702], [0.726, 10.371, 22.888], [5.98, 1.281, 22.402], [2.628, 6.678, 20.252], [2.474, 6.535, 22.404], [0.436, 0.046, 20.704], [4.228, 5.12, 22.883], [4.411, 8.505, 17.381], [4.23, 6.486, 24.358], [10.055, 8.584, 18.502], [9.477, 9.255, 22.596], [4.229, 3.678, 24.41], [6.897, 7.746, 18.993], [5.979, 9.253, 22.595], [4.019, 9.453, 19.158], [10.38, 6.048, 17.216], [4.926, 2.562, 19.811], [0.727, 1.238, 24.363], [5.547, 2.743, 15.047], [5.819, 6.238, 20.105], [2.478, 2.533, 23.988], [1.416, 3.15, 19.853], [7.726, 8.93, 24.412], [0.725, 8.931, 24.413], [2.686, 5.845, 18.362], [4.446, 7.75, 20.134], [3.626, 6.705, 16.641], [2.477, 7.783, 23.989], [4.229, 8.928, 24.412], [0.728, 3.681, 24.415], [5.505, 5.522, 13.722], [7.728, 1.238, 24.362], [4.121, 5.309, 20.754], [4.227, 1.236, 24.357], [2.478, 4.005, 22.599], [9.477, 1.284, 22.405], [5.978, 7.782, 23.985], [9.477, 7.782, 23.985], [10.135, 1.184, 18.408], [3.832, 9.68, 12.738], [4.204, 2.494, 17.25], [8.348, 8.17, 16.178], [1.93, 7.707, 16.329], [7.112, 2.784, 17.246], [2.501, 9.687, 15.208], [3.906, 4.873, 15.854], [5.999, 5.1, 18.482], [4.28, 7.214, 12.223], [3.051, 2.909, 15.285], [6.236, 4.606, 15.716], [3.994, 0.539, 15.612], [10.308, 1.742, 16.125], [8.924, 0.769, 14.998], [10.017, 2.113, 20.335], [7.853, 9.511, 14.186], [8.881, 7.961, 20.394], [3.901, 7.58, 14.741], [0.823, 9.996, 16.724], [7.017, 4.882, 11.864], [9.503, 8.411, 12.426], [0.048, 3.729, 14.974]]}, "run_times": ["melt and quench of 2 cells with the learned potential PET-MAD, 64 runs (167 atoms): 2,176 to 5,663 s each on 4 vCPUs (AMD EPYC, Intel Xeon).", "r²SCAN relaxation, 126 runs (167 atoms): 623 to 8,731 s each on 16 vCPUs (AMD EPYC, Intel Xeon).", "HSE06 single point, 4 runs (167 atoms): 1,169 to 1,828 s each on 16 vCPUs (AMD EPYC, Intel Xeon).", "r²SCAN relaxation, with no result as it passed its time limit: 21,604 s on 16 vCPUs (Intel Xeon)."]}